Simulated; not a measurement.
{"formula": "Ni3Sn2S2", "space_group": "R-3m", "property": "vacancy", "of": {"defect": "S vacancy", "charge": 0}, "method": {"name": "r²SCAN supercell, relaxed in a fixed cell", "program": "dft", "known_error": "In 25 pure metals the vacancy's energy was 0.3 eV from the measured one on average and up to 1.1 eV off; no alloy or metallic compound was checked, and of magnetic compounds only two oxides, whose O vacancies were 0.3 and 0.9 eV too high."}, "notes": ["It is in a supercell of 56 atoms that repeats every 10.8 Å.", "In the compound the chemical potential of S is at most its element's, and wherever it is lower, the vacancy costs less by as much.", "The values leave out spin–orbit coupling."], "structure": {"cell": {"a": 5.503, "c": 13.048}, "sites": [["Ni", "9d", 0.5, 0, 0.5], ["Sn", "3a", 0, 0, 0], ["Sn", "3b", 0, 0, 0.5], ["S", "6c", 0, 0, 0.2794]], "relaxed_in": "r²SCAN", "starting_structure": "a measured one from the Crystallography Open Database"}, "values": {"formation_energy_with_its_atom_put_in_its_element_eV": 2.31, "the_same_with_no_atom_moved_eV": 2.66, "element_as": "orthorhombic S₈ (space group Fddd)", "change_of_net_moment_muB": 0.0}, "ground_state": {"method": "r²SCAN", "program": "dft", "energy_above_hull_meV_per_atom": 1, "magnetic_order": "none"}, "notes_on_the_results": {"notes": ["Relaxing moves the nearest atoms: 3 Ni by 0.01 Å inwards.", "A learned potential (PET-OMat) gave DFT its first guess, and found no other low minimum by pushing the atoms around this vacancy."]}, "run_times": {"this_property": ["The learned potential PET-OMat, relaxations of a supercell with a vacancy (55 atoms, 1 defect position): 52 s on 16 vCPUs (AMD EPYC).", "r²SCAN relaxation in a fixed cell (55 atoms, 16 k-points, 5 steps): 92 s on 4 vCPUs (Intel Xeon 6975P-C).", "r²SCAN relaxation in a fixed cell (56 atoms, 16 k-points, 5 steps): 5 s on one H100 GPU.", "r²SCAN single point, 6 runs: from 4 s (7 atoms, 128 k-points) to 4.8 min (55 atoms, 196 k-points) on 4 vCPUs, summing to 11 min.", "Together these used 64 vCPU-minutes and 5 s of an H100.", "Its runs, timed or not, include those on the perfect crystal, but not any shared ones behind its element's energy."]}}